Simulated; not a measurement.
{"formula": "CeAg2Cl8", "space_group": "C2/c", "property": "Bader charges", "method": {"name": "r²SCAN+rVV10, with Bader's analysis of the density", "program": "our DFT code", "known_error": "In our tests on over 100 crystals, our DFT code's and VASP's mean charges of an element differed by 0.01 e in the median, and by about 0.3 e at most, in perchlorates, where our DFT code's match a calculation with all the electrons."}, "notes": ["Sites are numbered by element in the order of the structure's list, and are given only where an element's atoms differ by 0.05 e or more.", "A Bader charge is not an oxidation state: in a salt it's usually smaller, and in an alloy it also counts how the atoms share the space.", "Our own script averages the atoms' charges, and gives any maximum of the density on a bond between two like atoms of a non-metal or metalloid to those atoms."], "caution": "The crystal's structure or ground state is in some doubt; see the notes after the results.", "structure": {"cell": {"a": 13.655, "b": 10.029, "c": 10.132, "beta": 121.36}, "sites": [["Ag", "8f", 0.1277, 0.0062, 0.0493], ["Ce", "4e", 0, 0.7272, 0.25], ["Cl", "8f", 0.0576, 0.2472, 0.0458], ["Cl", "8f", 0.1442, 0.4529, 0.7831], ["Cl", "8f", 0.1503, 0.0755, 0.8089], ["Cl", "8f", 0.172, 0.2525, 0.4909]], "relaxed_in": "r²SCAN+rVV10", "starting_structure": "a calculated one from the Alexandria database"}, "values": {"mean_charges_e": {"Ag": 0.63, "Ce": 2.2, "Cl": -0.43}, "charges_of_unlike_sites_e": {"Cl1": -0.56, "Cl2": -0.57, "Cl3": -0.59, "Cl4": -0.02}, "mean_basin_volumes_Å3": {"Ag": 19.0, "Ce": 17.8, "Cl": 29.5}}, "ground_state": {"method": "r²SCAN+rVV10", "program": "our DFT code", "energy_above_hull_meV_per_atom": 78, "magnetic_order": "none"}, "notes_on_the_results": {"notes": ["The remaining notes are on the crystal's structure and ground state.", "The crystal's relaxation moved far from the starting structure.", "At its size, the gap in r²SCAN+rVV10 is typically 20 to 40% too narrow, by our tests, and can be under half the real one."]}, "run_times": {"this_property": ["Our DFT code, r²SCAN+rVV10 single point with Bader charges (22 atoms, 75 k-points): 78 s on 16 vCPUs (Intel Xeon)."]}}